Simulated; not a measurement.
{"formula": "TiRu4Sn3", "space_group": "I4/mmm", "property": "plasma frequency and Fermi velocity", "method": {"name": "r²SCAN", "program": "The DFT code and BoltzTraP2 26.3.1", "known_error": "In our tests on 28 metals, its plasma frequencies missed the measured ones by 13% in the median and were mostly too high, most of all in the magnets Fe and FeSn, at 1.7 and 2.6 times the measured."}, "notes": ["BoltzTraP2 interpolated the bands from 2616 irreducible k-points. The sums over the Fermi surface are at 300 K, without spin–orbit coupling. The plasma frequency is Drude's, unscreened. All electrons are taken to have one mean free path λ, which isn't calculated. Correlations that make electrons heavier are left out."], "values": {"plasma_frequency_eV": 2.51, "rms_fermi_velocity_1e5_m_per_s": 6.0, "resistivity_times_mean_free_path_1e-16_ohm_m2": 50.9, "lowest_plasma_frequency_eV": 1.88, "highest_plasma_frequency_eV": 2.77, "resistivity_times_mean_free_path_along_best_axis_1e-16_ohm_m2": 43.5, "resistivity_times_mean_free_path_along_worst_axis_1e-16_ohm_m2": 77.7}, "structure": {"cell": {"a": 4.476, "c": 12.647}, "sites": [["Ti", "2a", 0, 0, 0], ["Ru", "8g", 0, 0.5, 0.1233], ["Sn", "2b", 0, 0, 0.5], ["Sn", "4e", 0, 0, 0.2464]], "relaxed_in": "r²SCAN", "starting_structure": "a calculated one from the Alexandria database"}, "ground_state": {"method": "r²SCAN", "program": "dft", "energy_above_hull_meV_per_atom": 52, "magnetic_order": "none"}, "notes_on_the_results": {"notes": ["The plasma frequency is 2.77 eV in the ab plane and 1.88 along c, with a root mean square of 2.51. On their own k-mesh, these sums have 0.11 states per eV and atom at the Fermi level.", "The resistivity times λ is 43.5 × 10⁻¹⁶ Ω m² in the ab plane and 77.7 along c, with a harmonic mean of 50.9."]}, "run_times": {"this_property": ["r²SCAN single point with band energies, 2 runs (8 atoms, 400 k-points): 11 s (bands at 65 k-points) and 19 s (bands at 161 k-points) on 4 vCPUs (AMD EPYC).", "r²SCAN single point with band energies, 8 runs (8 atoms, 400 k-points): from 10 s (bands at 320 k-points) to 19 s (bands at 1,308 k-points) on 16 vCPUs, summing to 1.8 min.", "BoltzTraP2, band interpolation and Boltzmann transport, 5 runs (8 atoms): from 6 s (6 bands, 65 irreducible k-points) to 54 s (6 bands, 2,616 irreducible k-points) on 4 vCPUs (AMD EPYC), summing to 83 s.", "Together these used 36 vCPU-minutes."]}}